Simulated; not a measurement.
{"formula": "PdN2F3", "space_group": "C2/m", "property": "effective masses", "method": {"name": "r²SCAN+rVV10 without spin–orbit coupling or phonons, as the bare bands' conductivity masses, averaged over each edge's carriers at 300 K", "program": "The DFT code and BoltzTraP2 26.3.1"}, "notes": ["A carrier's mass is the harmonic mean over directions.", "The distance to the next band is the least at one k-point, among the states within 0.1 eV of the edge.", "The masses are averaged over magnetic domains.", "The moments are held in their order, which a real crystal may have lost at 300 K. Another order, even of nearly the same energy, can halve or double a heavy mass.", "Values are capped at 50 mₑ. A heavier mass is only rough, and the interpolation's noise can make it far too light.", "The remaining notes are on the crystal's structure and ground state.", "Without a U, the gap in r²SCAN+rVV10 of a compound with moments on an open d shell can be several times too narrow.", "r²SCAN+rVV10 can choose the wrong magnetic order, or give one to a crystal that really has none."], "caution": "Some of these results are doubtful; see the notes after them.", "structure": {"cell": {"a": 11.88, "b": 4.107, "c": 7.841, "beta": 115.25}, "sites": [["Pd", "4i", 0.114, 0, 0.1948], ["N", "4i", 0.306, 0, 0.2814], ["N", "4i", 0.4047, 0, 0.3118], ["F", "4i", 0.08, 0, 0.9237], ["F", "4i", 0.1328, 0, 0.4442], ["F", "4i", 0.3858, 0, 0.8142]], "relaxed_in": "r²SCAN+rVV10", "starting_structure": "a calculated one from the Alexandria database"}, "values": {"electron_mass_mₑ": 3.3, "electron_masses_by_direction_mₑ": {"along b": 1.2, "at 3° from the normal to the ab plane": 16, "at 3° from a": 39}, "electron_density_of_states_mass_mₑ": 5.7, "effective_density_of_conduction_states_at_300_K_per_cm3": 3.4e+20, "distance_to_the_next_conduction_band_of_its_spin_eV": 0.3, "hole_mass_mₑ": 0.82, "hole_masses_by_direction_mₑ": {"along b": 0.27, "at 9° from a": "over 50", "at 9° from the normal to the ab plane": "over 50"}, "hole_density_of_states_mass_mₑ": 6.4, "effective_density_of_valence_states_at_300_K_per_cm3": 4e+20, "distance_to_the_next_valence_band_of_its_spin_eV": 0.1}, "ground_state": {"method": "r²SCAN+rVV10", "program": "dft", "energy_above_hull_meV_per_atom": 111, "magnetic_order": "antiferromagnetic"}, "notes_on_the_results": {"notes": ["Holes: 0.27 mₑ along b, 98 at 9° from a and 470 at 9° from the normal to the ab plane, with a harmonic mean of 0.82. Their density-of-states mass, with all bands and valleys, is 6.38 mₑ. At the edge's own wavevector, the next band of its spin lies 0.12 eV lower. Among the states within 0.1 eV of the edge, that vertical distance falls to about 0.10 eV.", "The gap of these bands, 0.57 eV, is well under HSE06's, 2.13, so a light band's mass is probably too light.", "The magnetic cell is twice as large as the crystal's primitive cell. That folds the bands, so the next band can be the same one, brought from another wavevector.", "The remaining notes are on the crystal's structure and ground state.", "The crystal's relaxation began in space group P-1 with 12 atoms in the primitive cell, and ended within 0.03 Å of the higher symmetry of space group C2/m."], "on_the_method": {"known_error": "We have no test on magnets or on bands as narrow as its electrons', whose masses depend strongly on the functional, and whose real carriers often hop as small polarons."}}, "run_times": {"this_property": ["r²SCAN+rVV10 single point with band energies, 2 runs (24 atoms, 144 k-points, spin-polarised): 40 s (bands at 88 k-points) and 55 s (bands at 270 k-points) on 16 vCPUs (AMD EPYC).", "r²SCAN+rVV10 single point with band energies, 4 runs (24 atoms, 144 k-points, spin-polarised): from 19 s (bands at 1 k-point) to 59 s (bands at 320 k-points) on 16 vCPUs (AMD EPYC), summing to 2.9 min.", "BoltzTraP2, band interpolation and Boltzmann transport (24 atoms, 8 bands, 585 irreducible k-points): 11 s on 4 vCPUs (AMD EPYC).", "Together these used 73 vCPU-minutes."]}}